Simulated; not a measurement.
{"formula": "Sr2PdCu", "space_group": "P2_1/m", "property": "plasma frequency and Fermi velocity", "method": {"name": "r²SCAN", "program": "The DFT code and BoltzTraP2 26.3.1", "known_error": "In our tests on 28 metals, its plasma frequencies missed the measured ones by 13% in the median and were mostly too high, most of all in the magnets Fe and FeSn, at 1.7 and 2.6 times the measured."}, "notes": ["BoltzTraP2 interpolated the bands from 686 irreducible k-points. The sums over the Fermi surface are at 300 K, without spin–orbit coupling. The plasma frequency is Drude's, unscreened. All electrons are taken to have one mean free path λ, which isn't calculated. Correlations that make electrons heavier are left out."], "values": {"plasma_frequency_eV": 3.77, "rms_fermi_velocity_1e5_m_per_s": 5.78, "resistivity_times_mean_free_path_1e-16_ohm_m2": 22.0, "lowest_plasma_frequency_eV": 2.9, "highest_plasma_frequency_eV": 4.65, "resistivity_times_mean_free_path_along_best_axis_1e-16_ohm_m2": 15.2, "resistivity_times_mean_free_path_along_worst_axis_1e-16_ohm_m2": 34.9}, "structure": {"cell": {"a": 6.151, "b": 4.436, "c": 8.694, "beta": 110.7}, "sites": [["Sr", "2e", 0.2196, 0.25, 0.4324], ["Sr", "2e", 0.2239, 0.25, 0.9286], ["Pd", "2e", 0.6174, 0.25, 0.2791], ["Cu", "2e", 0.6203, 0.25, 0.7798]], "relaxed_in": "r²SCAN", "starting_structure": "a calculated one from the Open Quantum Materials Database"}, "ground_state": {"method": "r²SCAN", "program": "dft", "energy_above_hull_meV_per_atom": 8, "magnetic_order": "none"}, "notes_on_the_results": {"notes": ["The plasma frequency is 4.65 eV along b, 3.57 at 5° from c and 2.90 at 5° from the normal to the bc plane, with a root mean square of 3.77. On their own k-mesh, these sums have 0.45 states per eV and atom at the Fermi level.", "The resistivity times λ is 15.2 × 10⁻¹⁶ Ω m² along b, 23.6 at 7° from c and 34.9 at 7° from the normal to the bc plane, with a harmonic mean of 22.0."]}, "run_times": {"this_property": ["r²SCAN single point with band energies, 5 runs (8 atoms, 240 k-points): from 12 s (bands at 98 k-points) to 29 s (bands at 320 k-points) on 16 vCPUs (AMD EPYC), summing to 1.7 min.", "BoltzTraP2, band interpolation and Boltzmann transport, 3 runs (8 atoms, 4 bands): from 4 s (98 irreducible k-points) to 7 s (686 irreducible k-points) on 4 vCPUs (AMD EPYC), summing to 15 s.", "Together these used 28 vCPU-minutes."]}}